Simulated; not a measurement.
{"film": "amorphous In–Ga–Zn oxide (In:Ga:Zn = 2:3:1)", "defect": "an oxygen vacancy", "method": "Plane-wave PAW DFT in VASP 6.6.1, with the potentials In_d, Ga_d_GW, Zn, O and H, at 450 eV, in a periodic amorphous cell of about 72 metal atoms, made self-consistent at the one k-point (¼, ¼, ¼). Each run begins with a rough one in PBEsol, which in a charged cell gives a BRMIX warning, as it starts from neutral atoms. Every run is a single point at a structure that r²SCAN relaxed in our DFT code, in a cell that a learned potential had quenched. A defect's structure is a minimum from a search about one site. It needn't be the lowest there, nor its charge the stable one. The cell has one defect for about 100 O, and a uniform background cancels any charge. Its O are matched to the perfect film's by the least movement, which also names any vacant site, and a distance from the defect is from the nearest of that site and its H. The O K edge is the absorption of X-rays by one O's 1s electron, in the dipole approximation, as the mean of three polarisations. The cell is made self-consistent, without spin, with a whole 1s electron or half of one taken from that O and from the cell, in the meta-GGA r²SCAN or LAK. With that density held, the empty levels are found at four special k-points. A line's energy is its level, plus the cost in total energy of the whole hole in the same functional, plus one constant for each method, which puts crystalline ZnO's highest peak at 537.6 eV, the median of seven published spectra, which span 1.1 eV. Lines are Gaussians, 1 eV wide at half height, and there are no vibrations or excitations of a second electron. Everything is for 528 to 548 eV. The edge is where the cross-section first reaches 0.25 Mb, the mean energy is weighted by it, and a peak is a maximum that stands out by 3% of the highest. An initial-state shift is the depth of r²SCAN's 1s level with no hole, less the mean in the perfect cell. For that, the levels of the half of the atoms that lie furthest from the defect are aligned with the perfect cell's. The O is the hydroxyl's, or at a vacancy the one within 4 Å whose level the vacancy changes most, up or down. It's compared with the O at the same site of the perfect film. A film's spectrum would be the mean over all its O. The initial-state shifts aren't corrected for the charged defect's periodic images or background. In, Ga and Zn count as bonded to O within 2.65, 2.35 and 2.5 Å, and to H within 2.45, 2.2 and 2.25, and H to O within 1.3.", "film's_making": "The film is modelled by 8 cubic, periodic and stoichiometric cells of 174 atoms, with no surface and no hydrogen of their own. A learned potential cooled each from a melt, at 10 K/ps from 1,900 to 700 K, at no pressure. r²SCAN relaxed the cells to zero pressure, though a cube keeps a shear stress of about 1 GPa, and aged them: it put a vacancy (neutral, and +2) or a proton at each O, or a hydride beside each metal atom, relaxed, undid that and relaxed again, and kept any form that was over 0.04 eV lower with no O–O or metal–metal bond. A wider search can still find lower ones. A sputtered or ALD film isn't made so, and its structure may differ.", "known_errors": "At three sites in r²SCAN with a whole hole, a 3×3×3 mesh in place of the four k-points changed the cross-section by 1% on average, and moved the edge and peaks by at most 0.1 eV, though a faint peak can come or go. No larger cell was tried, and no second code has repeated a spectrum.", "lab_check": "Six measured peaks of crystalline β-Ga₂O₃, In₂O₃ and Mg(OH)₂ were compared with our nearest ones. On the scale that we had fixed beforehand, from the highest peaks of ZnO and MgO, r²SCAN's with a whole hole were 1.0 eV off on average, or 30% of the peaks' spacing, which misses our bar of 15%. That matched different peaks of MgO, so after seeing the spectra we set the scale here on ZnO alone. On it the miss is 0.5 eV (15%) with a whole hole in either functional, which is no fresh test. Half a hole does as well on the oxides, but gives no separate first peak in the hydroxide. The heights weren't checked, and we found no measured spectrum of a film like these or of a defect.", "series": "O K edges: oxygen vacancies in amorphous In–Ga–Zn oxide (In:Ga:Zn = 2:3:1)", "cell": {"name": "cell 8, site 137", "atoms_with_no_defect": "In24 Ga36 Zn12 O102", "side_Å": 12.92, "film's_density_g/cm³": 5.81}, "charge": "+2", "metals_about_the_vacant_site_in_the_perfect_film": "In2Ga2", "atoms_within_4_Å_of_the_defect_or_described_below,_by_their_numbers_in_this_cell,_xyz_in_Å": "the vacant site: 0.00 0.00 0.00; O 133: -0.10 -0.45 -1.65; Ga 26: -1.82 0.01 -1.05; In 9: -0.31 -1.97 1.17; Ga 38: 0.96 1.88 1.07; O 166: 0.83 2.12 -0.80; O 99: 0.12 -0.38 2.49; O 112: -2.27 -0.97 0.53; In 19: 1.64 0.69 -2.05; O 123: -0.74 2.15 1.67; O 104: 2.39 0.76 1.36; O 108: -2.03 1.83 -1.28; O 170: 2.92 -0.49 -0.96; O 125: 1.81 -2.17 1.55; O 150: -0.63 -3.12 -0.54; Ga 33: 1.97 -0.58 2.55; In 22: -0.46 -2.31 -2.55; Ga 48: -0.61 3.13 -1.40; O 148: -2.56 -1.41 -2.07; In 1: -1.41 0.89 3.25", "O": "atom 112", "is": "the most changed O within 4 Å", "neighbours_(and_how_many_O_each_metal_has)": "Ga at 1.92 Å (4 O), Ga at 1.99 Å (5 O), In at 2.29 Å (5 O), In at 2.49 Å (5 O)", "from_the_defect_Å": 2.53, "in_the_perfect_film": "Ga at 1.94 Å (5 O), Ga at 2.06 Å (5 O), In at 2.23 Å (5 O), In at 2.37 Å (6 O)", "moved_from_there_Å": 0.19, "initial-state_shift_in_r²SCAN_eV": 1.02, "of_which_the_change_from_the_perfect_film_eV": 0.72, "absorption_in_the_perfect_film": {"cross-section_in_Mb_at_every_0.5_eV_from_528_eV": {"r²SCAN, whole hole": "0.00 0.00 0.00 0.00 0.00 0.00 0.02 0.06 0.20 0.46 0.81 1.23 1.41 1.13 0.83 0.67 0.66 0.71 0.67 0.59 0.51 0.44 0.49 0.63 0.67 0.68 0.67 0.60 0.52 0.47 0.41 0.35 0.34 0.38 0.38 0.36 0.37 0.35 0.33 0.32 0.30", "r²SCAN, half a hole": "0.00 0.00 0.00 0.00 0.00 0.01 0.05 0.12 0.26 0.43 0.63 0.97 1.43 1.44 1.03 0.83 0.86 0.86 0.79 0.74 0.63 0.58 0.64 0.68 0.75 0.81 0.82 0.76 0.68 0.61 0.51 0.45 0.46 0.46 0.44 0.44 0.44 0.42 0.39 0.35 0.33", "LAK, whole hole": "0.00 0.00 0.00 0.00 0.00 0.00 0.02 0.07 0.21 0.47 0.83 1.23 1.36 1.08 0.81 0.66 0.66 0.67 0.62 0.55 0.47 0.42 0.47 0.59 0.64 0.65 0.66 0.60 0.51 0.46 0.41 0.36 0.34 0.37 0.37 0.36 0.36 0.35 0.32 0.31 0.30"}, "peaks_in_eV_(and_Mb)": {"r²SCAN, whole hole": "533.9 (1.42), 536.5 (0.71), 540.6 (0.68), 544.7 (0.38)", "r²SCAN, half a hole": "534.2 (1.52), 536.2 (0.87), 540.8 (0.83)", "LAK, whole hole": "533.8 (1.38), 540.8 (0.66)"}, "edge_eV": {"r²SCAN, whole hole": 532.12, "r²SCAN, half a hole": 531.96, "LAK, whole hole": 532.09}, "mean_energy_eV": {"r²SCAN, whole hole": 538.5, "r²SCAN, half a hole": 538.73, "LAK, whole hole": 538.49}}, "absorption_with_the_defect": {"cross-section_in_Mb_at_every_0.5_eV_from_528_eV": {"r²SCAN, whole hole": "0.00 0.00 0.00 0.00 0.00 0.00 0.01 0.05 0.12 0.37 0.90 1.41 1.55 1.22 0.85 0.72 0.62 0.56 0.60 0.61 0.60 0.58 0.58 0.65 0.71 0.60 0.48 0.47 0.46 0.44 0.39 0.34 0.33 0.35 0.37 0.34 0.32 0.30 0.29 0.28 0.28", "r²SCAN, half a hole": "0.00 0.00 0.00 0.00 0.00 0.00 0.02 0.07 0.19 0.43 0.75 1.00 1.34 1.57 1.32 0.97 0.76 0.74 0.76 0.71 0.70 0.67 0.73 0.85 0.86 0.74 0.65 0.62 0.61 0.56 0.49 0.42 0.41 0.44 0.43 0.41 0.37 0.34 0.33 0.32 0.32", "LAK, whole hole": "0.00 0.00 0.00 0.00 0.00 0.00 0.01 0.05 0.13 0.41 0.96 1.42 1.50 1.15 0.81 0.68 0.58 0.54 0.57 0.58 0.58 0.55 0.54 0.62 0.69 0.59 0.46 0.44 0.45 0.44 0.39 0.34 0.33 0.35 0.36 0.33 0.32 0.30 0.28 0.28 0.28"}, "peaks_in_eV_(and_Mb)": {"r²SCAN, whole hole": "533.9 (1.56), 539.9 (0.71)", "r²SCAN, half a hole": "534.5 (1.57), 539.8 (0.88)", "LAK, whole hole": "533.8 (1.52), 540.0 (0.69)"}, "edge_eV": {"r²SCAN, whole hole": 532.32, "r²SCAN, half a hole": 532.16, "LAK, whole hole": 532.27}, "mean_energy_eV": {"r²SCAN, whole hole": 538.27, "r²SCAN, half a hole": 538.52, "LAK, whole hole": 538.25}}, "change_from_the_perfect_film_eV": {"edge": {"r²SCAN, whole hole": 0.19, "r²SCAN, half a hole": 0.19, "LAK, whole hole": 0.19}, "mean energy": {"r²SCAN, whole hole": -0.23, "r²SCAN, half a hole": -0.21, "LAK, whole hole": -0.24}}, "run_times": ["r²SCAN ground state, with core levels and field gradients, in VASP, 2 runs (173 to 174 atoms): 685 to 748 s each on 16 vCPUs (Intel Xeon).", "r²SCAN single point with a core hole, and its absorption at that density, in VASP, 2 runs (173 to 174 atoms): 2,083 to 2,244 s each on 16 vCPUs (Intel Xeon).", "r²SCAN single point with half a core hole, and its absorption at that density, in VASP, 2 runs (173 to 174 atoms): 2,893 to 3,004 s each on 16 vCPUs (AMD EPYC).", "LAK single point with a core hole, and its absorption at that density, in VASP, 2 runs (173 to 174 atoms): 2,148 to 2,268 s each on 16 vCPUs (Intel Xeon).", "LAK ground state, with core levels and field gradients, in VASP, 2 runs (173 to 174 atoms): 746 to 978 s each on 16 vCPUs (AMD EPYC)."]}